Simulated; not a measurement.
{"material": "amorphous Ge₅₀S₅₀", "family": "selector and phase-change alloys", "design": {"base": "Ge", "second": "S", "second_percent": 50, "third": null, "third_percent": 0, "fourth": null, "fourth_percent": 0}, "nominal_atomic_percent": {"Ge": 50.0, "S": 50.0}, "method": "One cell of this glass, which learned potentials quenched from the melt and DFT then relaxed. One cell's values scatter about the glass's. The melts were cooled under a load, which was chosen to bring six trial glasses near their measured densities. So fast a quench leaves more disorder than a real glass has, and the composition may really crystallise or unmix. VASP then calculated the cells in r²SCAN+rVV10 at one k-point, without spin. A learned potential proposes how the ions follow a strain or a field, and directions in which it slides are pinned. That can leave one cell's modulus a fifth too high. The moduli are Voigt's averages, an upper bound. Neighbours are counted within 0.4 Å of the sum of their covalent radii but not across four-membered rings, and their means are over the atoms. The mean bond length averages each kind of bond's median. The formation energy is from the elements' crystals and molecules, with no correction. The electrons' responses are plain r²SCAN's. The spectrum is of independent electrons on a finer mesh, with the empty bands raised by HSE06's shift. Tauc's line is fitted where α is 100,000 to 400,000 per cm. The index is at 1550 nm, from that spectrum alone. The index leaves out the defects' absorption, below the Tauc gap or under 0.25 eV in r²SCAN. A nearly gapless cell's index can be a fifth from the others'.", "check_against_measurements": {"summary": "Against measurements on chalcogenide films and glasses, this method's mean error, and its root-mean-square error in a change, were: density 3% low and 4% (32 cases, and 1 with no value); Young's modulus 14% low and 20% (32 cases); index 7% high and 11% (18 cases); dielectric constant κ 4% high and 24% (8 cases, and 2 with no value); Tauc gap 22% low and 29% (27 cases). Over amorphous materials of all sorts, they were 1% high and 2% for 50 bond lengths, and 1% high and 13% for 53 coordination numbers. Between like materials the Tauc gap did no better than predicting no change. There were too few cases to judge dielectric constant κ. No formation energy or thermal conductivity was compared.", "properties": {"density": {"bar": "met", "least_change_taken_as_resolved": "10%"}, "Young's modulus": {"bar": "missed, with an error in a change of 20%, against a bar of 13% and 44% for predicting no change", "least_change_taken_as_resolved": "22%"}, "refractive index": {"bar": "missed, with an error in a change of 11%, against a bar of 3.5% and 22% for predicting no change", "least_change_taken_as_resolved": "13%"}, "mean bond length": {"bar": "missed, with an error in a change of 2.7% among films, against a bar of 2% and 22% for predicting no change", "least_change_taken_as_resolved": "4%"}, "mean coordination number": {"bar": "missed, with an error in a change of 13% (15% among films), against a bar of 10% and 69% for predicting no change", "least_change_taken_as_resolved": "17%"}}, "failed": {"Tauc gap, between like materials": "an error in a change of 29%, against a bar of 9% and 24% for predicting no change"}}, "atoms_in_the_cell": {"Ge": 50, "S": 50}, "density_g_per_cm3": 3.698, "youngs_modulus_gpa": 35.806, "mean_coordination": 2.98, "mean_bond_length_angstrom": 2.38, "formation_energy_ev_per_atom": -0.166, "static_dielectric_constant": 20.166, "refractive_index": 3.29, "tauc_gap_ev": 1.019, "bulk_modulus_gpa": 23.876, "shear_modulus_gpa": 14.322, "electronic_dielectric_constant": 9.624, "hse06_gap_between_levels_at_gamma_ev": 1.09, "failures": [], "structure_from_the_learned_potential": {"cubic_cell_side_angstrom": 13.344, "positions_angstrom": {"Ge": [[1.11, 11.148, 7.587], [6.509, 5.076, 11.15], [11.451, 12.794, 0.41], [4.104, 11.984, 6.19], [10.054, 5.883, 4.345], [4.07, 11.648, 10.164], [6.173, 10.335, 8.302], [8.576, 10.173, 12.835], [10.621, 2.589, 4.393], [7.014, 1.839, 0.381], [2.094, 3.079, 6.534], [3.627, 3.121, 12.109], [6.33, 1.32, 9.934], [3.198, 5.765, 3.106], [9.437, 6.984, 9.078], [10.186, 12.415, 2.695], [6.489, 6.498, 6.528], [1.878, 1.053, 3.556], [11.849, 9.973, 3.962], [8.571, 6.844, 2.482], [2.353, 6.293, 8.862], [9.702, 0.395, 5.946], [12.289, 4.007, 10.382], [11.108, 8.881, 9.525], [7.522, 0.85, 3.381], [2.065, 7.892, 13.303], [11.11, 12.441, 11.286], [4.993, 9.761, 11.826], [5.102, 2.03, 5.199], [9.555, 0.516, 9.862], [7.177, 7.157, 9.998], [1.246, 11.414, 3.518], [5.506, 8.036, 1.394], [1.955, 6.653, 5.4], [10.04, 12.237, 7.935], [5.967, 5.951, 0.056], [8.847, 9.37, 5.865], [6.114, 3.457, 2.22], [13.117, 4.397, 3.425], [8.355, 3.516, 6.757], [9.966, 4.539, 9.576], [8.13, 3.116, 10.68], [1.231, 0.898, 10.834], [11.867, 6.7, 12.206], [0.827, 0.801, 0.025], [1.179, 10.705, 12.128], [12.54, 6.299, 7.665], [11.952, 10.573, 7.785], [9.587, 8.014, 0.501], [3.33, 0.043, 8.214]], "S": [[0.268, 11.922, 0.707], [3.33, 8.008, 2.056], [12.851, 7.712, 10.416], [4.077, 2.066, 7.455], [0.478, 4.614, 8.743], [2.955, 12.133, 12.181], [7.792, 1.361, 6.884], [1.079, 7.76, 7.309], [12.445, 1.827, 10.274], [7.7, 5.035, 1.299], [3.205, 5.245, 6.846], [5.365, 1.434, 12.156], [13.134, 2.273, 4.062], [7.193, 9.102, 11.21], [4.369, 4.488, 0.772], [3.837, 7.733, 11.897], [12.267, 12.178, 4.218], [1.138, 0.03, 7.468], [8.522, 12.337, 4.507], [13.195, 5.696, 5.3], [9.653, 6.452, 12.016], [6.753, 7.972, 3.24], [7.618, 12.839, 10.514], [8.931, 2.393, 12.656], [10.443, 3.717, 7.514], [7.293, 13.137, 1.321], [4.476, 4.489, 10.442], [11.861, 7.931, 0.683], [12.955, 4.769, 12.374], [13.281, 12.118, 10.554], [4.524, 13.231, 4.378], [2.261, 10.619, 5.647], [8.686, 10.339, 8.036], [11.077, 4.602, 2.577], [2.439, 1.542, 1.375], [3.03, 2.995, 4.282], [5.717, 7.85, 8.423], [5.668, 10.121, 0.659], [12.144, 1.558, 0.666], [9.675, 1.546, 2.598], [11.341, 9.128, 6.045], [8.801, 7.137, 6.817], [10.048, 9.843, 2.733], [10.553, 10.18, 11.377], [1.198, 5.334, 2.019], [2.476, 10.218, 9.141], [6.813, 4.588, 7.911], [8.349, 4.173, 4.62], [5.708, 10.41, 6.066], [0.4, 9.158, 3.302]]}}, "structure_relaxed_by_dft": {"cubic_cell_side_angstrom": 13.295, "positions_angstrom": {"Ge": [[1.128, 11.155, 7.541], [6.416, 5.157, 11.059], [11.278, 12.724, 0.35], [4.096, 12.013, 6.053], [10.024, 5.78, 4.288], [3.95, 11.798, 10.297], [6.107, 10.378, 8.244], [8.567, 10.132, 12.804], [10.696, 2.438, 4.647], [6.997, 1.858, 0.447], [2.111, 3.137, 6.473], [3.535, 3.177, 12.109], [6.162, 1.42, 9.934], [3.185, 5.659, 3.086], [9.417, 6.942, 9.083], [10.275, 12.414, 2.703], [6.526, 6.421, 6.471], [2.002, 0.891, 3.6], [11.824, 9.898, 3.948], [8.557, 6.809, 2.48], [2.257, 6.265, 8.875], [9.785, 0.341, 5.99], [12.254, 3.972, 10.336], [11.108, 8.8, 9.501], [7.578, 0.845, 3.4], [2.063, 7.888, 13.265], [10.955, 12.361, 11.124], [4.902, 9.846, 11.864], [5.081, 2.163, 5.049], [9.333, 0.606, 9.841], [7.156, 7.231, 9.946], [1.322, 11.245, 3.358], [5.483, 8.049, 1.43], [1.992, 6.723, 5.391], [10.043, 12.159, 8.022], [5.934, 6.009, 0.037], [8.809, 9.267, 5.864], [6.137, 3.56, 2.297], [12.969, 4.38, 3.404], [8.302, 3.511, 6.637], [9.922, 4.505, 9.533], [7.995, 3.2, 10.646], [1.151, 0.802, 10.772], [11.901, 6.672, 12.182], [0.844, 0.592, 0.051], [0.911, 10.406, 12.15], [12.446, 6.233, 7.532], [11.948, 10.497, 7.779], [9.581, 7.986, 0.501], [3.358, 0.081, 8.082]], "S": [[0.077, 11.731, 0.712], [3.31, 7.992, 2.059], [12.875, 7.649, 10.371], [4.135, 2.099, 7.324], [0.447, 4.519, 8.651], [2.834, 11.613, 12.43], [7.792, 1.324, 6.751], [1.026, 7.756, 7.301], [12.34, 1.769, 10.288], [7.701, 5.042, 1.214], [3.227, 5.292, 6.843], [5.291, 1.502, 12.198], [13.02, 2.287, 4.191], [7.163, 9.118, 11.189], [4.349, 4.515, 0.77], [3.788, 7.802, 11.81], [12.275, 12.11, 4.159], [1.128, 0.086, 7.382], [8.697, 12.224, 4.468], [13.156, 5.743, 5.235], [9.693, 6.408, 11.996], [6.71, 7.873, 3.277], [7.426, 12.812, 10.408], [8.872, 2.442, 12.597], [10.391, 3.686, 7.45], [7.387, 13.096, 1.3], [4.384, 4.502, 10.388], [11.874, 7.954, 0.672], [12.985, 4.728, 12.316], [13.183, 12.021, 10.507], [4.509, 13.279, 4.2], [2.263, 10.595, 5.569], [8.643, 10.291, 8.039], [11.028, 4.69, 2.427], [2.458, 1.376, 1.381], [2.954, 3.04, 4.181], [5.715, 7.894, 8.346], [5.729, 10.131, 0.727], [12.135, 1.466, 0.707], [9.815, 1.507, 2.727], [11.291, 9.07, 6.014], [8.849, 7.055, 6.829], [10.048, 9.81, 2.698], [10.577, 10.075, 11.357], [1.172, 5.236, 2.022], [2.644, 10.278, 8.979], [6.771, 4.511, 7.883], [8.08, 4.363, 4.588], [5.76, 10.517, 5.96], [0.406, 9.027, 3.319]]}}, "run_times": ["melt and quench on a learned NEP in LAMMPS, and an anneal on PET-MAD-S 1.6, 6 runs (100 atoms): 1,408 to 1,662 s each on 4 vCPUs (AMD EPYC).", "r²SCAN+rVV10 relaxation in VASP, 6 runs (100 atoms): 354 to 883 s each on 16 vCPUs (AMD EPYC, Intel Xeon).", "r²SCAN response to a field in VASP, 3 runs (100 atoms): 868 to 2,452 s each on 16 vCPUs (AMD EPYC, Intel Xeon).", "r²SCAN+rVV10 force constants in VASP, 3 runs (100 atoms): 383 to 588 s each on 16 vCPUs (AMD EPYC, Intel Xeon).", "r²SCAN+rVV10 elastic constants in VASP, 6 runs (100 atoms): 597 to 1,212 s each on 16 vCPUs (AMD EPYC, Intel Xeon).", "HSE06 levels in VASP, 4 runs (100 atoms): 102 to 167 s each on 16 vCPUs (AMD EPYC, Intel Xeon).", "r²SCAN optical spectrum in VASP, 4 runs (100 atoms): 361 to 754 s each on 16 vCPUs (AMD EPYC, Intel Xeon).", "r²SCAN response to a field in VASP, with no result: 4,516 s on 16 vCPUs (Intel Xeon)."]}